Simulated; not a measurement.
{"formula": "CrFe2Ni", "space_group": "I4/mmm", "property": "Bader charges", "method": {"name": "r²SCAN, with Bader's analysis of the density", "program": "our DFT code", "known_error": "In our tests on over 100 crystals, our DFT code's and VASP's mean charges of an element differed by 0.01 e in the median, and by about 0.3 e at most, in perchlorates, where our DFT code's match a calculation with all the electrons."}, "notes": ["A Bader charge is not an oxidation state: in a salt it's usually smaller, and in an alloy it also counts how the atoms share the space.", "Our own script averages the atoms' charges, and gives any maximum of the density on a bond between two like atoms of a non-metal or metalloid to those atoms.", "Electrons between the atoms, as in an electride, count as an atom's unless the density has a maximum there.", "The remaining notes are on the crystal's structure and ground state.", "r²SCAN puts the magnetic metals Cr, Fe and Co too low in energy beside many of their compounds, so one that has been made can seem unstable, most of all where that element is among its competing phases.", "r²SCAN can give a metal moments that are too large, or that the real one lacks, and can choose the wrong order."], "structure": {"cell": {"a": 3.565, "c": 7.388}, "sites": [["Cr", "2a", 0, 0, 0], ["Fe", "4d", 0, 0.5, 0.25], ["Ni", "2b", 0, 0, 0.5]], "relaxed_in": "r²SCAN", "starting_structure": "a calculated one from the Alexandria database"}, "values": {"mean_charges_e": {"Cr": 0.62, "Fe": -0.01, "Ni": -0.61}, "mean_basin_volumes_Å3": {"Cr": 10.6, "Fe": 11.8, "Ni": 12.7}}, "ground_state": {"method": "r²SCAN", "program": "our DFT code", "energy_above_hull_meV_per_atom": 90, "magnetic_order": "ferrimagnetic"}, "run_times": {"this_property": ["Our DFT code, r²SCAN single point with Bader charges (4 atoms, 4,500 k-points, spin-polarised): 58 s on 4 vCPUs (AMD EPYC)."]}}